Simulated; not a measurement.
{"series": "Core levels after adsorption of AcOH on amorphous SiO₂", "what_changes": "how the surface is ended", "about": "These values are gathered from the members' own records, and the series may have further members that aren't given here. A pair of members is compared in the methods that have both. The methods disagree on it if two put it in opposite orders, each by more than any stated margin, and it's otherwise too close to tell if one is within that margin. Signs are counted likewise. A percentage is null where the mean size is within the margin. Agreement between methods doesn't show that they're right.", "quantities": [{"quantity": "O 1s binding energy from the clean face's vacuum level, in eV", "methods_and_checks": ["Plane-wave PAW DFT in VASP 6.6.1, as the difference of total energies with and without a core hole, corrected on a surface for the hole's periodic images. Each functional takes the same structure, which r²SCAN+rVV10 in our DFT code relaxed, mostly from a learned potential's proposal. Each element's binding energies are tied to one measured line, so the functionals' agreement on their size shows little, and it's their changes between members that test them. The runs have a frozen core, and on our test molecules r²SCAN's 2p shifts of Al, Si, P and S were on average 6 to 7% larger than all-electron PySCF's, by up to 0.6 eV, and some metals' were off by as large a share or more. A small shift whose initial- and final-state parts nearly cancel can be off by a larger one. A member with unlike atoms of an element gives the sort that its note names. Unless the quantity names an element, that atom can be of another element from one member to the next, as the one that binds comes first. Outside metals each face has its own zero, its vacuum level, so a change of binding energy between faces includes that of their potentials, and spectra wouldn't show it as it stands. Members can differ in their site and coverage, and their own records have the known errors."], "members": [{"member": "amorphous SiO₂ with 4.1 OH per nm²", "note": "1s of O in AcOH (which has no bond to the surface), bonded to H and C; its sort is unchecked against measurements", "r²SCAN": 539.69, "HSE06": 539.7, "PBEsol": 539.62}, {"member": "dried amorphous SiO₂, with strained, exposed Si and 1.4 free OH per nm²", "note": "1s of O in AcOH, bonded to C, and to Si of the surface; its sort is unchecked against measurements", "r²SCAN": 540.07, "HSE06": 540.09, "PBEsol": 540.05}]}, {"quantity": "shift from free AcOH's O bonded to H and C, in eV", "methods_and_checks": ["Plane-wave PAW DFT in VASP 6.6.1, as the difference of total energies with and without a core hole, corrected on a surface for the hole's periodic images. Each functional takes the same structure, which r²SCAN+rVV10 in our DFT code relaxed, mostly from a learned potential's proposal. Each element's binding energies are tied to one measured line, so the functionals' agreement on their size shows little, and it's their changes between members that test them. The runs have a frozen core, and on our test molecules r²SCAN's 2p shifts of Al, Si, P and S were on average 6 to 7% larger than all-electron PySCF's, by up to 0.6 eV, and some metals' were off by as large a share or more. A small shift whose initial- and final-state parts nearly cancel can be off by a larger one. A member with unlike atoms of an element gives the sort that its note names. Unless the quantity names an element, that atom can be of another element from one member to the next, as the one that binds comes first. Outside metals each face has its own zero, its vacuum level, so a change of binding energy between faces includes that of their potentials, and spectra wouldn't show it as it stands. Members can differ in their site and coverage, and their own records have the known errors."], "members": [{"member": "amorphous SiO₂ with 4.1 OH per nm²", "note": "1s of O in AcOH (which has no bond to the surface), bonded to H and C; counted from free AcOH's O bonded to H and C; its sort is unchecked against measurements", "r²SCAN": -0.45, "HSE06": -0.44, "PBEsol": -0.52}, {"member": "dried amorphous SiO₂, with strained, exposed Si and 1.4 free OH per nm²", "note": "1s of O in AcOH, bonded to H and C; counted from free AcOH's O bonded to H and C; its sort is unchecked against measurements", "r²SCAN": 0.21, "HSE06": 0.24, "PBEsol": 0.13}], "agreement": {"margin": 0.1, "all methods": {"on_each_member's_sign": {"agree": 2, "disagree": 0}, "on_each_pair's_order": {"agree": 1, "disagree": 0}}, "HSE06 against r²SCAN": {"on_each_member's_sign": {"agree": 2, "disagree": 0}, "on_each_pair's_order": {"agree": 1, "disagree": 0}, "mean_difference": 0.02, "mean_absolute_difference_as_percent_of_the_mean_size": 6.1, "mean_absolute_difference_in_changes_between_members_as_percent_of_their_mean_size": 3.0}, "PBEsol against r²SCAN": {"on_each_member's_sign": {"agree": 2, "disagree": 0}, "on_each_pair's_order": {"agree": 1, "disagree": 0}, "mean_difference": -0.075, "mean_absolute_difference_as_percent_of_the_mean_size": 22.7, "mean_absolute_difference_in_changes_between_members_as_percent_of_their_mean_size": 1.5}}}, {"quantity": "C 1s binding energy from the clean face's vacuum level, in eV", "methods_and_checks": ["Plane-wave PAW DFT in VASP 6.6.1, as the difference of total energies with and without a core hole, corrected on a surface for the hole's periodic images. Each functional takes the same structure, which r²SCAN+rVV10 in our DFT code relaxed, mostly from a learned potential's proposal. Each element's binding energies are tied to one measured line, so the functionals' agreement on their size shows little, and it's their changes between members that test them. The runs have a frozen core, and on our test molecules r²SCAN's 2p shifts of Al, Si, P and S were on average 6 to 7% larger than all-electron PySCF's, by up to 0.6 eV, and some metals' were off by as large a share or more. A small shift whose initial- and final-state parts nearly cancel can be off by a larger one. A member with unlike atoms of an element gives the sort that its note names. Unless the quantity names an element, that atom can be of another element from one member to the next, as the one that binds comes first. Outside metals each face has its own zero, its vacuum level, so a change of binding energy between faces includes that of their potentials, and spectra wouldn't show it as it stands. Members can differ in their site and coverage, and their own records have the known errors."], "members": [{"member": "amorphous SiO₂ with 4.1 OH per nm²", "note": "1s of C in AcOH (which has no bond to the surface), bonded to 2 O and C; its sort is unchecked against measurements", "r²SCAN": 295.32, "HSE06": 295.57, "PBEsol": 295.16}, {"member": "dried amorphous SiO₂, with strained, exposed Si and 1.4 free OH per nm²", "note": "1s of C in AcOH, bonded to 2 O and C; its own record has a doubt; its sort is unchecked against measurements. Its energy was slow to settle, probably as electrons drifted into a level that the hole pulls down, so every functional's value may include some or all of that transfer.", "HSE06": 296.67, "PBEsol": 296.06}]}, {"quantity": "shift from free AcOH's C bonded to 2 O and C, in eV", "methods_and_checks": ["Plane-wave PAW DFT in VASP 6.6.1, as the difference of total energies with and without a core hole, corrected on a surface for the hole's periodic images. Each functional takes the same structure, which r²SCAN+rVV10 in our DFT code relaxed, mostly from a learned potential's proposal. Each element's binding energies are tied to one measured line, so the functionals' agreement on their size shows little, and it's their changes between members that test them. The runs have a frozen core, and on our test molecules r²SCAN's 2p shifts of Al, Si, P and S were on average 6 to 7% larger than all-electron PySCF's, by up to 0.6 eV, and some metals' were off by as large a share or more. A small shift whose initial- and final-state parts nearly cancel can be off by a larger one. A member with unlike atoms of an element gives the sort that its note names. Unless the quantity names an element, that atom can be of another element from one member to the next, as the one that binds comes first. Outside metals each face has its own zero, its vacuum level, so a change of binding energy between faces includes that of their potentials, and spectra wouldn't show it as it stands. Members can differ in their site and coverage, and their own records have the known errors."], "members": [{"member": "amorphous SiO₂ with 4.1 OH per nm²", "note": "1s of C in AcOH (which has no bond to the surface), bonded to 2 O and C; counted from free AcOH's C bonded to 2 O and C; its sort is unchecked against measurements", "r²SCAN": 0.07, "HSE06": 0.09, "PBEsol": -0.01}, {"member": "dried amorphous SiO₂, with strained, exposed Si and 1.4 free OH per nm²", "note": "1s of C in AcOH, bonded to 2 O and C; counted from free AcOH's C bonded to 2 O and C; its own record has a doubt; its sort is unchecked against measurements. Its energy was slow to settle, probably as electrons drifted into a level that the hole pulls down, so every functional's value may include some or all of that transfer.", "HSE06": 1.19, "PBEsol": 0.89}]}, {"quantity": "shift from free AcOH's O bonded to C, in eV", "methods_and_checks": ["Plane-wave PAW DFT in VASP 6.6.1, as the difference of total energies with and without a core hole, corrected on a surface for the hole's periodic images. Each functional takes the same structure, which r²SCAN+rVV10 in our DFT code relaxed, mostly from a learned potential's proposal. Each element's binding energies are tied to one measured line, so the functionals' agreement on their size shows little, and it's their changes between members that test them. The runs have a frozen core, and on our test molecules r²SCAN's 2p shifts of Al, Si, P and S were on average 6 to 7% larger than all-electron PySCF's, by up to 0.6 eV, and some metals' were off by as large a share or more. A small shift whose initial- and final-state parts nearly cancel can be off by a larger one. A member with unlike atoms of an element gives the sort that its note names. Unless the quantity names an element, that atom can be of another element from one member to the next, as the one that binds comes first. Outside metals each face has its own zero, its vacuum level, so a change of binding energy between faces includes that of their potentials, and spectra wouldn't show it as it stands. Members can differ in their site and coverage, and their own records have the known errors."], "members": [{"member": "amorphous SiO₂ with 4.1 OH per nm²", "note": "1s of O in AcOH (which has no bond to the surface), bonded to C; counted from free AcOH's O bonded to C; its sort is unchecked against measurements", "r²SCAN": 0.16, "HSE06": 0.14, "PBEsol": 0.12}, {"member": "dried amorphous SiO₂, with strained, exposed Si and 1.4 free OH per nm²", "note": "1s of O in AcOH, bonded to C, and to Si of the surface; counted from free AcOH's O bonded to C; its sort is unchecked against measurements", "r²SCAN": 1.88, "HSE06": 1.89, "PBEsol": 1.79}], "agreement": {"margin": 0.1, "all methods": {"on_each_member's_sign": {"agree": 2, "disagree": 0}, "on_each_pair's_order": {"agree": 1, "disagree": 0}}, "HSE06 against r²SCAN": {"on_each_member's_sign": {"agree": 2, "disagree": 0}, "on_each_pair's_order": {"agree": 1, "disagree": 0}, "mean_difference": -0.005, "mean_absolute_difference_as_percent_of_the_mean_size": 1.5, "mean_absolute_difference_in_changes_between_members_as_percent_of_their_mean_size": 1.7}, "PBEsol against r²SCAN": {"on_each_member's_sign": {"agree": 2, "disagree": 0}, "on_each_pair's_order": {"agree": 1, "disagree": 0}, "mean_difference": -0.065, "mean_absolute_difference_as_percent_of_the_mean_size": 6.4, "mean_absolute_difference_in_changes_between_members_as_percent_of_their_mean_size": 2.9}}}, {"quantity": "shift from free AcOH's C bonded to 3 H and C, in eV", "methods_and_checks": ["Plane-wave PAW DFT in VASP 6.6.1, as the difference of total energies with and without a core hole, corrected on a surface for the hole's periodic images. Each functional takes the same structure, which r²SCAN+rVV10 in our DFT code relaxed, mostly from a learned potential's proposal. Each element's binding energies are tied to one measured line, so the functionals' agreement on their size shows little, and it's their changes between members that test them. The runs have a frozen core, and on our test molecules r²SCAN's 2p shifts of Al, Si, P and S were on average 6 to 7% larger than all-electron PySCF's, by up to 0.6 eV, and some metals' were off by as large a share or more. A small shift whose initial- and final-state parts nearly cancel can be off by a larger one. A member with unlike atoms of an element gives the sort that its note names. Unless the quantity names an element, that atom can be of another element from one member to the next, as the one that binds comes first. Outside metals each face has its own zero, its vacuum level, so a change of binding energy between faces includes that of their potentials, and spectra wouldn't show it as it stands. Members can differ in their site and coverage, and their own records have the known errors."], "members": [{"member": "amorphous SiO₂ with 4.1 OH per nm²", "note": "1s of C in AcOH (which has no bond to the surface), bonded to 3 H and C; counted from free AcOH's C bonded to 3 H and C; its sort is unchecked against measurements", "r²SCAN": -0.42, "HSE06": -0.42, "PBEsol": -0.48}, {"member": "dried amorphous SiO₂, with strained, exposed Si and 1.4 free OH per nm²", "note": "1s of C in AcOH, bonded to 3 H and C; counted from free AcOH's C bonded to 3 H and C; its sort is unchecked against measurements", "r²SCAN": 0.82, "HSE06": 0.86, "PBEsol": 0.75}], "agreement": {"margin": 0.1, "all methods": {"on_each_member's_sign": {"agree": 2, "disagree": 0}, "on_each_pair's_order": {"agree": 1, "disagree": 0}}, "HSE06 against r²SCAN": {"on_each_member's_sign": {"agree": 2, "disagree": 0}, "on_each_pair's_order": {"agree": 1, "disagree": 0}, "mean_difference": 0.02, "mean_absolute_difference_as_percent_of_the_mean_size": 3.2, "mean_absolute_difference_in_changes_between_members_as_percent_of_their_mean_size": 3.2}, "PBEsol against r²SCAN": {"on_each_member's_sign": {"agree": 2, "disagree": 0}, "on_each_pair's_order": {"agree": 1, "disagree": 0}, "mean_difference": -0.065, "mean_absolute_difference_as_percent_of_the_mean_size": 10.5, "mean_absolute_difference_in_changes_between_members_as_percent_of_their_mean_size": 0.8}}}]}